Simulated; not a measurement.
{"formula": "Ca3Pd4Ge4", "space_group": "Immm", "property": "optical response and colour of a metal", "method": {"name": "r²SCAN", "program": "dft", "known_error": "In our tests on 21 metals, its reflectance near 633 nm missed the measured one by 4 percentage points in the median, but by 19 to 28 in copper, TiN and AuAl₂, and in an earlier test by 38 in VN."}, "notes": ["The spectrum is that of independent particles, without local fields or spin–orbit coupling. The free electrons' damping isn't calculated, but taken as 0.1 eV. The transitions between bands are smeared by 0.1 eV, and their lifetimes, which would smooth peaks and dips, are left out.", "The lowest plasmon is taken as the first energy at which ε₁ rises through zero with an ε₂ under 2, or under 5 if that zero is sharp. The strongest peak of energy loss can lie far higher. Over 8 eV ε₁ often grazes zero, so the plasmon can be many eV wide, and another zero could have counted. Its energy hasn't been tested against measurement."], "values": {"unscreened_plasma_energy_of_free_electrons_eV": 4.29, "least_unscreened_plasma_energy_over_polarisations_eV": 3.12, "polarisation_of_plasmon_and_onset": "along b", "lowest_plasmon_eV": 14.05, "interband_onset_eV": null, "reflectance_percent": {"450 nm": 50, "550 nm": 55, "633 nm": 55, "650 nm": 55}, "permittivity_at_633_nm": {"ε1": -7.4, "ε2": 9.7}, "interband_ε2": {"0.5 eV": 47, "0.75 eV": 50, "1 eV": 30, "1.25 eV": 25, "1.5 eV": 18, "2 eV": 9.1, "3 eV": 6.5, "5 eV": 6.2}, "plasmonic_quality_−ε1/ε2_at_633_nm": 0.76, "colour_CIELAB": {"L*": 79, "a*": -2, "b*": 5, "C*": 6}, "sunlight_absorbed_by_an_opaque_piece_percent": 39, "daylight_through_a_10_nm_film_percent": 40, "width_of_hyperbolic_range_eV": 0.0, "absorption_of_a_small_sphere_in_water_um2_per_um3": {"400 to 700 nm": 28, "700 to 1350 nm": 9.0}, "mean_interband_ε2_from_800_to_2500_nm": 34}, "structure": {"cell": {"a": 4.245, "b": 4.28, "c": 24.65}, "sites": [["Ca", "2a", 0, 0, 0], ["Ca", "4j", 0.5, 0, 0.3551], ["Pd", "4i", 0, 0, 0.2492], ["Pd", "4j", 0.5, 0, 0.0978], ["Ge", "4i", 0, 0, 0.4512], ["Ge", "4j", 0.5, 0, 0.1967]], "relaxed_in": "r²SCAN", "starting_structure": "a calculated one from the Open Quantum Materials Database"}, "ground_state": {"method": "r²SCAN", "program": "dft", "energy_above_hull_meV_per_atom": 26, "magnetic_order": "none"}, "notes_on_the_results": {"notes": ["A reflectance is a flat surface's at normal incidence, and the colour is that of its mirror reflection in daylight. They and ε are means over polarisations. The film is free-standing, and the sunlight is AM1.5G. The sphere is far smaller than the wavelength, and a value for a range is a mean over photon energy.", "The crystal is so anisotropic that the film is calculated from the whole tensor of ε, and not from its mean. The film's value is the daylight that passes through flat grains which are much wider than the wavelength, averaged over all their orientations, for unpolarised light that falls face on. A single crystal 10 nm thick would pass 33 to 46%, depending on its orientation. A film whose grains are far smaller than its thickness would pass 41%, by Bruggeman's effective medium. We haven't tested either model of the grains against a measured film, and grains of a size between them can give a value outside both.", "The free electrons' plasma energy is 4.29 eV (4.5 along a, 5.1 along b and 3.1 along c). The plasmon is given for light polarised along b, where the crystal conducts best. That polarisation's ε₁ first rises through zero at 3.03 eV, but with an ε₂ of 5.6 that is too damped to count as a plasmon. The lowest zero that is sharp, or has little loss, is the plasmon at 14.05 eV.", "For light polarised along b, the ε₂ of the transitions between bands is already over 1 at 0.3 eV, the lowest energy that is looked at, so no onset is given. A clear window, in which it stays under 1 just above the plasmon, is looked for only where the plasmon lies under 5 eV.", "At 633 nm, by axis, ε is 3.2 + 5.3i along a, −6.3 + 13i along b and −19 + 11i along c. Depending on the polarisation, it reflects 25% along a, 58% along b and 81% along c, a contrast of 56 points.", "Between 0.5 and 5 eV, a small sphere of it in water absorbs with its most prominent peak at 2.97 eV, where its cross-section for each volume is 54 μm² per μm³ and ε is −3.5 + 3.3i for the polarisation that absorbs most. The sphere's plasmon needs ε₁ near −3.5 and a small ε₂.", "From 1.62 eV to 3.48 eV, ε₁ is negative for one polarisation and positive for another, and that is the widest of several such stretches. But to count as hyperbolic it has to be larger in size than ε₂ in both, and no such range is 0.05 eV wide. Within that stretch it comes nearest at 2.56 eV, where ε is 6.8 + 7.4i along a, −2.8 + 6.6i along b and −8.0 + 4.2i along c."]}, "run_times": {"this_property": ["r²SCAN single point with independent-particle optics (11 atoms, 280 k-points, 100 empty bands, k·p interpolation between the k-points): 33 min on 4 vCPUs (Intel Xeon 6975P-C)."]}}